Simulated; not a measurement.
{"material": "amorphous Zr₀.₉Hf₀.₁O₂ on 3C-SiC", "family": "amorphous insulators on silicon, germanium and other cubic channels", "design": {"channel": "3C-SiC", "host": "Zr", "guest": "Hf", "share": 0.1, "nitrogen": 0}, "what": "one cell of amorphous Zr₀.₉Hf₀.₁O₂", "formula": "Hf3Zr30O66", "method": "Quenched from the melt with the learned potential PET-MAD, which also gave the vibrations, and relaxed with its cell in r²SCAN (our DFT code). The gap with vibrations is from one snapshot, so its difference from the gap at rest is noisy. A gap is at Γ. It passes over one filled level for every 20 anions, and up to as many empty ones that are spread over fewer than ten atoms. The optical permittivity is from r²SCAN in VASP.", "check_against_measurements": {"summary": "This method failed its check, against internal photoemission from one group on 12 channels and photoemission from seven groups on silicon. Between channels, a change in the insulator's conduction edge over the channel's valence edge was 0.68 eV off (root mean square), where 0.5 was allowed and predicting no change gives 0.70. A change of insulator was 0.69 eV off for electrons, against 0.64, and 0.87 for holes, against 0.92. Without silica, both were about twice as far off as predicting no change. Against internal photoemission, the conduction edges of insulators other than silica lay 0.5 eV too low on silicon, on average, and 0.5 eV too high on germanium. Barriers for holes were 0.7 eV too high on average, and Al₂O₃'s and HfO₂'s on silicon 0.9 to 2.3 eV too high. Nine of the alloy channels weren't compared, SiGe among them. The channel's gap, which the barrier for electrons subtracts, is unchecked, as are the density, the permittivity and the bonds.", "properties": {}}, "caveats": ["By our own rule, a cell is partly crystallised if its cations' strongest Bragg peak is over half a perfect crystal's. Glassy ones have 0.15 to 0.4 of it, and some lie between.", "The hybrid's gaps of these glasses can miss those of real films by about 2 eV either way. Silica's is 9.9 eV against a measured 8.9 (Afanas'ev and Stesmans, 2000)."], "quench_ps": 14.1, "partly_crystallised": false, "density_g_cm3": 5.469, "optical_permittivity_zz": 4.433, "gap_ev": {"r2scan": 4.188, "hse06": 5.262, "dielectric_dependent_pbe0": 5.797, "dielectric_dependent_pbe0_with_vibrations": 5.249}, "cations": {"Hf": {"anions_around": 6.0, "median_bond_angstrom": 2.072}, "Zr": {"anions_around": 6.367, "median_bond_angstrom": 2.13}}, "largest_force_left_ev_angstrom": 0.047, "structure_from_learned_potential": {"lattice_angstrom": [[10.946, 0.0, 0.0], [0.0, 10.946, 0.0], [0.0, 0.0, 10.946]], "sites_fractional": [["O", 0.531, 0.5796, 0.8593], ["Zr", 0.3634, 0.7542, 0.5404], ["Zr", 0.4483, 0.1727, 0.7536], ["O", 0.3089, 0.1474, 0.6328], ["O", 0.8299, 0.4929, 0.7567], ["O", 0.3068, 0.9784, 0.2793], ["O", 0.2797, 0.613, 0.1994], ["Zr", 0.4528, 0.396, 0.5178], ["O", 0.1663, 0.804, 0.1914], ["O", 0.942, 0.7259, 0.8602], ["Zr", 0.0653, 0.7826, 0.7467], ["O", 0.5163, 0.6575, 0.1857], ["O", 0.8024, 0.4323, 0.5201], ["O", 0.4523, 0.795, 0.7141], ["O", 0.9131, 0.8346, 0.098], ["Zr", 0.6994, 0.4106, 0.3475], ["O", 0.9877, 0.896, 0.6154], ["O", 0.201, 0.6704, 0.46], ["Zr", 0.8225, 0.851, 0.9311], ["O", 0.0514, 0.3074, 0.9798], ["O", 0.5791, 0.525, 0.4531], ["Zr", 0.1784, 0.2625, 0.6988], ["O", 0.588, 0.2809, 0.4171], ["O", 0.8388, 0.2418, 0.0606], ["Zr", 0.6004, 0.6979, 0.3614], ["O", 0.3725, 0.5619, 0.5955], ["O", 0.2747, 0.9098, 0.5551], ["O", 0.8605, 0.0017, 0.3151], ["Zr", 0.3287, 0.8482, 0.8443], ["O", 0.3335, 0.2379, 0.1556], ["Zr", 0.9018, 0.871, 0.4496], ["Zr", 0.122, 0.6371, 0.2905], ["O", 0.4271, 0.3696, 0.7121], ["O", 0.831, 0.1983, 0.5539], ["O", 0.0088, 0.6381, 0.6136], ["O", 0.9193, 0.9792, 0.8411], ["O", 0.0582, 0.1584, 0.7919], ["Zr", 0.8346, 0.6702, 0.1618], ["O", 0.262, 0.3639, 0.5194], ["O", 0.5552, 0.7865, 0.5176], ["O", 0.6719, 0.3825, 0.8704], ["Zr", 0.9571, 0.1407, 0.9496], ["Zr", 0.1629, 0.5237, 0.5758], ["O", 0.0738, 0.9515, 0.3891], ["O", 0.9925, 0.5709, 0.1665], ["Zr", 0.3568, 0.8028, 0.1853], ["Zr", 0.9733, 0.2957, 0.4569], ["O", 0.7279, 0.7067, 0.0099], ["Zr", 0.7058, 0.9882, 0.2218], ["Zr", 0.9329, 0.0717, 0.6746], ["O", 0.2895, 0.2314, 0.8591], ["Zr", 0.0362, 0.9292, 0.2056], ["O", 0.0978, 0.209, 0.3515], ["O", 0.6529, 0.9067, 0.8536], ["Zr", 0.7094, 0.5697, 0.8836], ["O", 0.4964, 0.9424, 0.1368], ["O", 0.8282, 0.1886, 0.7968], ["O", 0.391, 0.432, 0.3286], ["O", 0.3438, 0.1812, 0.3932], ["O", 0.0705, 0.141, 0.5644], ["Zr", 0.2153, 0.051, 0.4612], ["Zr", 0.4273, 0.5073, 0.1608], ["O", 0.0341, 0.3727, 0.6095], ["Zr", 0.6258, 0.8543, 0.6718], ["O", 0.5972, 0.145, 0.1392], ["Hf", 0.5671, 0.0167, 0.9778], ["O", 0.7261, 0.7015, 0.7311], ["Zr", 0.8343, 0.5996, 0.6033], ["Zr", 0.9549, 0.391, 0.1234], ["O", 0.8089, 0.4867, 0.0487], ["Hf", 0.2332, 0.3283, 0.3237], ["Zr", 0.7629, 0.3272, 0.7073], ["Zr", 0.4357, 0.1043, 0.2507], ["O", 0.5451, 0.0356, 0.6453], ["O", 0.6013, 0.2599, 0.6432], ["O", 0.7818, 0.7322, 0.4878], ["O", 0.7666, 0.9711, 0.5736], ["Zr", 0.6674, 0.2973, 0.0344], ["O", 0.7068, 0.8107, 0.2547], ["O", 0.4137, 0.7569, 0.3589], ["Zr", 0.3702, 0.5267, 0.7907], ["O", 0.9622, 0.7516, 0.3156], ["O", 0.3589, 0.7746, 0.0013], ["O", 0.1997, 0.4471, 0.7517], ["O", 0.0494, 0.0634, 0.0847], ["Hf", 0.2384, 0.3113, 0.0158], ["O", 0.2357, 0.6909, 0.7404], ["O", 0.0931, 0.4639, 0.3934], ["O", 0.7415, 0.5806, 0.2916], ["O", 0.5656, 0.1862, 0.9109], ["O", 0.1601, 0.9047, 0.8365], ["O", 0.7503, 0.9987, 0.0408], ["O", 0.8696, 0.3419, 0.2932], ["Zr", 0.6502, 0.1184, 0.5207], ["O", 0.3474, 0.4559, 0.9887], ["O", 0.5871, 0.0408, 0.3618], ["O", 0.1495, 0.3895, 0.1685], ["O", 0.5949, 0.4004, 0.1702], ["O", 0.4182, 0.0103, 0.8656]]}, "structure_after_r2scan": {"lattice_angstrom": [[10.947, 0.108, -0.023], [0.108, 11.128, 0.032], [-0.023, 0.032, 10.789]], "sites_fractional": [["O", 0.5234, 0.5772, 0.8762], ["Zr", 0.3635, 0.7514, 0.5424], ["Zr", 0.4489, 0.1703, 0.7501], ["O", 0.3063, 0.1443, 0.6309], ["O", 0.827, 0.4911, 0.7629], ["O", 0.3069, 0.9755, 0.2817], ["O", 0.2807, 0.6155, 0.1932], ["Zr", 0.4547, 0.3975, 0.5185], ["O", 0.1659, 0.805, 0.1944], ["O", 0.9431, 0.7323, 0.8507], ["Zr", 0.0723, 0.7783, 0.7404], ["O", 0.5188, 0.6567, 0.1831], ["O", 0.8, 0.4339, 0.525], ["O", 0.461, 0.7923, 0.7115], ["O", 0.9157, 0.832, 0.0981], ["Zr", 0.6989, 0.4141, 0.3458], ["O", 0.9895, 0.8975, 0.6175], ["O", 0.2, 0.6699, 0.4634], ["Zr", 0.8264, 0.8534, 0.9302], ["O", 0.0482, 0.3076, 0.9808], ["O", 0.5768, 0.5266, 0.4515], ["Zr", 0.1775, 0.2608, 0.6981], ["O", 0.5921, 0.2855, 0.4153], ["O", 0.8359, 0.2482, 0.0628], ["Zr", 0.5973, 0.6965, 0.3594], ["O", 0.3741, 0.5589, 0.595], ["O", 0.2729, 0.9053, 0.5584], ["O", 0.8577, 0.9957, 0.3131], ["Zr", 0.3332, 0.8493, 0.838], ["O", 0.3276, 0.2314, 0.1517], ["Zr", 0.9014, 0.8703, 0.4527], ["Zr", 0.1245, 0.6387, 0.2901], ["O", 0.4271, 0.3684, 0.7139], ["O", 0.8313, 0.2007, 0.5539], ["O", 0.0101, 0.6328, 0.6147], ["O", 0.9187, 0.9867, 0.8467], ["O", 0.0578, 0.1598, 0.7939], ["Zr", 0.8355, 0.6718, 0.1637], ["O", 0.2664, 0.3612, 0.5195], ["O", 0.5497, 0.8001, 0.5062], ["O", 0.6684, 0.3826, 0.8737], ["Zr", 0.955, 0.1447, 0.9525], ["Zr", 0.1644, 0.5197, 0.5729], ["O", 0.0727, 0.9547, 0.3907], ["O", 0.9949, 0.5728, 0.1698], ["Zr", 0.3554, 0.8037, 0.1845], ["Zr", 0.9725, 0.2942, 0.4577], ["O", 0.7304, 0.7126, 0.0085], ["Zr", 0.7001, 0.9836, 0.2223], ["Zr", 0.9343, 0.0726, 0.6765], ["O", 0.2898, 0.2304, 0.8579], ["Zr", 0.0341, 0.9294, 0.2069], ["O", 0.0991, 0.2127, 0.3513], ["O", 0.6583, 0.9077, 0.8461], ["Zr", 0.7035, 0.5704, 0.8906], ["O", 0.4997, 0.9396, 0.1376], ["O", 0.8278, 0.1922, 0.7975], ["O", 0.3907, 0.4289, 0.3229], ["O", 0.3438, 0.1777, 0.3919], ["O", 0.0703, 0.1406, 0.565], ["Zr", 0.2167, 0.0489, 0.462], ["Zr", 0.4275, 0.5107, 0.1557], ["O", 0.0356, 0.3721, 0.6085], ["Zr", 0.6346, 0.8491, 0.6615], ["O", 0.591, 0.1417, 0.1361], ["Hf", 0.5674, 0.0122, 0.9728], ["O", 0.7157, 0.6917, 0.7346], ["Zr", 0.8349, 0.5967, 0.6094], ["Zr", 0.9553, 0.3968, 0.1236], ["O", 0.8144, 0.4991, 0.0503], ["Hf", 0.2347, 0.3274, 0.3233], ["Zr", 0.759, 0.3298, 0.709], ["Zr", 0.4314, 0.1008, 0.248], ["O", 0.5475, 0.037, 0.6419], ["O", 0.5993, 0.2602, 0.6421], ["O", 0.7778, 0.7418, 0.5073], ["O", 0.7701, 0.9762, 0.574], ["Zr", 0.6607, 0.2884, 0.0334], ["O", 0.7073, 0.8089, 0.2594], ["O", 0.4073, 0.747, 0.3574], ["Zr", 0.3684, 0.5233, 0.7937], ["O", 0.963, 0.751, 0.3217], ["O", 0.3586, 0.7795, 0.9994], ["O", 0.1993, 0.4454, 0.7528], ["O", 0.0481, 0.0632, 0.0877], ["Hf", 0.2353, 0.3117, 0.0138], ["O", 0.245, 0.6883, 0.7423], ["O", 0.0992, 0.4659, 0.3921], ["O", 0.7451, 0.5834, 0.298], ["O", 0.569, 0.179, 0.9042], ["O", 0.162, 0.9011, 0.8289], ["O", 0.7487, 0.9981, 0.0415], ["O", 0.8715, 0.3479, 0.2951], ["Zr", 0.6516, 0.1215, 0.5202], ["O", 0.3439, 0.4521, 0.988], ["O", 0.5865, 0.0458, 0.3613], ["O", 0.1502, 0.3929, 0.1666], ["O", 0.5975, 0.4015, 0.1666], ["O", 0.418, 0.0096, 0.8621]]}, "run_times": ["r²SCAN and HSE06 on the channel's crystal in our DFT code (8 atoms): 9 s on 16 vCPUs (AMD EPYC).", "melt, quench and vibrations of the glass with PET-MAD, 6 runs (99 atoms): 2,124 to 2,845 s each on 4 vCPUs (AMD EPYC).", "r²SCAN relaxation of the glass in our DFT code, 6 runs (99 atoms): 138 to 307 s each on 16 vCPUs (AMD EPYC).", "levels of the glass in our DFT code, once with HSE06 and twice with dielectric-dependent PBE0, 6 runs (99 atoms): 221 to 571 s each on 16 vCPUs (AMD EPYC, Intel Xeon).", "melt and quench of the insulator on the channel with PET-MAD, 10 runs (231 atoms): 583 to 1,008 s each on 16 vCPUs (AMD EPYC, Intel Xeon).", "r²SCAN relaxation of the stack in our DFT code, 10 runs (231 atoms): 74 to 255 s each on 16 vCPUs (AMD EPYC, Intel Xeon)."]}